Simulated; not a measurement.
{"material": "amorphous Si₀.₉Hf₀.₁O₂ on monolayer WS₂", "family": "amorphous insulators on monolayer channels", "design": {"channel": "WS2", "host": "Si", "guest": "Hf", "share": 0.1, "nitrogen": 0}, "what": "one periodic stack of amorphous Si₀.₉Hf₀.₁O₂ and monolayer WS₂, with two interfaces", "formula": "Hf4W12H8O86S24Si37", "method": "A stack is periodic, with one perfect trigonal prismatic sheet of 12 formula units between the two faces of a film of the insulator. The film was melted and quenched alone by the learned potential PET-MAD, with every mass set to 25 u, and four hydrogens on each face, which extra anions balance (two H₂O in an oxide). Restraints kept it within 21 Å, the anions apart, and each hydrogen on an anion near its face. That potential, with D3's dispersion, laid the sheet on the film and set the stack's height. Then r²SCAN+rVV10 relaxed its atoms for up to about eight steps at Γ, and r²SCAN at one other k-point lined up the sheet and the film's middle by the potentials at their atoms. The insulator's edges are medians over 6 cells of the glass alone, which PET-MAD quenched and r²SCAN relaxed. They are from PBE0 with 1/ε∞ of exact exchange, in one snapshot of PET-MAD's zero-point and 300 K vibrations. The sheet is cut from the 2H crystal, as r²SCAN+rVV10 relaxes that. Its edges are the free sheet's in HSE06, each moved as spin–orbit coupling moves r²SCAN's. The code is our DFT code, but for the crystal, the spin–orbit shifts and the glass's ε∞, which are VASP's.", "check_against_measurements": {"summary": "This method failed its check, against 20 barriers for holes by photoemission on MoS₂ and WS₂ of one or more layers. A change of insulator was 1.31 eV off (root mean square), where 0.5 was allowed and predicting no change gives 1.28. The values were 1.0 eV off, and the worst, one each of TiO₂ and ZnO, 2.5 eV. Three changes of channel on silica were 0.95 eV off, against 0.57. Six conduction edges by internal photoemission were from 0.4 eV too low to 1.4 eV too high. These figures are from before hydrogen was tethered to the anions in the melt. The channel's gap, which the barrier for electrons subtracts, is unchecked, as are the density, the permittivity and the bonds.", "properties": {}}, "caveats": ["The barriers rest on the dipoles of the film's faces, which the potential and the assumed amount of hydrogen set, and the standard errors leave that out. The potential feels no long-range field, and nothing keeps a film unpolarised. So a stack's barriers are for the film's middle, between faces whose own can differ by 2 eV. An insulator that is grown on a sheet may meet it quite differently, and its screening of the sheet's gap isn't included.", "A stack has a gap if r²SCAN gives it over 0.3 eV at its one k-point. The others are averaged in, and the mean is unsound if they are the majority.", "By our own rule, a cell is partly crystallised if its cations' strongest Bragg peak is over half a perfect crystal's. Glassy ones have 0.15 to 0.4 of it, and some lie between.", "The hybrid's gaps of these glasses can miss those of real films by about 2 eV either way. Silica's is 9.9 eV against a measured 8.9 (Afanas'ev and Stesmans, 2000).", "The quick quench leaves defects in some films, such as molecules of water, or silicon with under four anions."], "against_photoemission": "This very pair wasn't compared. In the check's SiO₂ on monolayer WS₂, the barrier for holes is 0.97 eV above one group's measured value. In the check's SiO₂ on multilayer WS₂, the insulator's conduction edge over the channel's valence edge is 0.59 eV above one group's measured value, and the barrier for holes is 0.85 eV above one group's measured value. This design may miss by another amount.", "this_stack": {"electron_barrier_ev": 3.01, "hole_barrier_ev": 4.032, "r2scan_gap_at_one_k_point_ev": 2.464}, "mean_of_all_stacks": {"electron_barrier_ev": 2.865, "hole_barrier_ev": 4.177, "percent_with_a_gap": 87.5}, "partly_crystallised": false, "strongest_bragg_peak_of_the_cations": 0.296, "closest_pair_across_without_hydrogen": {"atoms": "S–O", "angstrom": 2.9}, "hydrogens_on_no_anion": 0, "oxygens_with_two_or_more_hydrogens": 1, "silicons_with_under_four_anions": 1, "quench_ps": 13.8, "structure_from_learned_potential": {"lattice_angstrom": [[10.97, 0.0, 0.0], [-5.485, 9.5, 0.0], [0.0, 0.0, 27.708]], "sites_fractional": [["W", 0.1685, 0.6578, 0.0576], ["S", 0.8359, 0.3248, 0.0015], ["S", 0.8347, 0.3255, 0.1145], ["W", 0.3354, 0.9923, 0.0572], ["S", 0.0026, 0.6582, 0.0011], ["S", 0.0023, 0.6591, 0.1139], ["W", 0.169, 0.1588, 0.0576], ["S", 0.8363, 0.8267, 0.0011], ["S", 0.8372, 0.8249, 0.1134], ["W", 0.3351, 0.4908, 0.0575], ["S", 0.0018, 0.1591, 0.002], ["S", 0.0027, 0.158, 0.1145], ["W", 0.5024, 0.8259, 0.0575], ["S", 0.1679, 0.4908, 0.0018], ["S", 0.17, 0.4925, 0.1143], ["W", 0.5021, 0.3253, 0.0573], ["S", 0.1683, 0.992, 0.0012], ["S", 0.1687, 0.9918, 0.1138], ["W", 0.671, 0.6588, 0.0573], ["S", 0.3348, 0.325, 0.0009], ["S", 0.3357, 0.3255, 0.114], ["W", 0.8359, 0.992, 0.058], ["S", 0.5036, 0.6594, 0.002], ["S", 0.5039, 0.6585, 0.1131], ["W", 0.6683, 0.1589, 0.0579], ["S", 0.3353, 0.8245, 0.0012], ["S", 0.3351, 0.826, 0.1135], ["W", 0.8355, 0.4915, 0.0577], ["S", 0.5021, 0.1584, 0.001], ["S", 0.501, 0.1586, 0.1139], ["W", 0.0026, 0.8252, 0.0573], ["S", 0.6694, 0.492, 0.0009], ["S", 0.669, 0.4922, 0.1139], ["W", 0.0017, 0.325, 0.0585], ["S", 0.6694, 0.9922, 0.0015], ["S", 0.6684, 0.9919, 0.1141], ["Si", 0.9005, 0.3881, 0.8088], ["O", 0.6266, 0.6598, 0.5572], ["O", 0.6791, 0.3852, 0.694], ["O", 0.3969, 0.8004, 0.3725], ["O", 0.0459, 0.8644, 0.6718], ["Si", 0.7859, 0.5337, 0.6669], ["O", 0.7043, 0.4009, 0.3432], ["O", 0.8601, 0.1014, 0.2707], ["Si", 0.2647, 0.463, 0.6134], ["O", 0.3517, 0.5513, 0.5657], ["Si", 0.5391, 0.3339, 0.7301], ["Si", 0.0775, 0.5523, 0.441], ["Si", 0.9882, 0.6824, 0.3537], ["O", 0.3295, 0.0858, 0.5154], ["Hf", 0.488, 0.7026, 0.3439], ["Si", 0.7716, 0.6711, 0.5739], ["O", 0.3908, 0.0161, 0.8207], ["O", 0.0649, 0.3714, 0.2964], ["Si", 0.5957, 0.9728, 0.6995], ["O", 0.083, 0.835, 0.2348], ["O", 0.3686, 0.5426, 0.6596], ["Si", 0.4744, 0.5298, 0.5405], ["O", 0.597, 0.5572, 0.3214], ["Si", 0.0868, 0.9159, 0.2831], ["O", 0.8093, 0.3045, 0.2779], ["O", 0.669, 0.1322, 0.6776], ["O", 0.87, 0.2042, 0.3566], ["O", 0.4715, 0.172, 0.741], ["O", 0.1669, 0.0609, 0.8192], ["O", 0.9098, 0.2745, 0.843], ["O", 0.0041, 0.5525, 0.4908], ["Si", 0.9331, 0.2226, 0.4106], ["Si", 0.6825, 0.5256, 0.366], ["O", 0.093, 0.8385, 0.3326], ["Si", 0.5939, 0.5762, 0.7906], ["O", 0.0305, 0.1027, 0.8944], ["O", 0.2946, 0.9094, 0.7328], ["O", 0.4759, 0.7754, 0.21], ["O", 0.0037, 0.3851, 0.4271], ["Hf", 0.2665, 0.1984, 0.5582], ["Hf", 0.8309, 0.2931, 0.7077], ["O", 0.1222, 0.4752, 0.6206], ["O", 0.4203, 0.5624, 0.3926], ["Hf", 0.9371, 0.7119, 0.8319], ["O", 0.7682, 0.3013, 0.7726], ["O", 0.9581, 0.04, 0.6494], ["O", 0.8789, 0.8212, 0.5964], ["O", 0.9562, 0.5716, 0.3094], ["O", 0.9184, 0.1782, 0.7175], ["O", 0.5237, 0.6064, 0.7424], ["O", 0.2743, 0.6658, 0.7427], ["O", 0.7861, 0.0996, 0.4393], ["O", 0.1139, 0.823, 0.5056], ["Si", 0.5846, 0.4871, 0.2665], ["O", 0.2351, 0.3275, 0.2411], ["O", 0.2593, 0.3183, 0.864], ["O", 0.1427, 0.8194, 0.8556], ["O", 0.8463, 0.6439, 0.5278], ["O", 0.1579, 0.0264, 0.4422], ["O", 0.4628, 0.3232, 0.2648], ["O", 0.9028, 0.799, 0.8917], ["Si", 0.8164, 0.9397, 0.2661], ["O", 0.2488, 0.4189, 0.7411], ["O", 0.0505, 0.6377, 0.3982], ["Si", 0.6027, 0.754, 0.2292], ["O", 0.4543, 0.3782, 0.5527], ["O", 0.5546, 0.9871, 0.7556], ["O", 0.9378, 0.917, 0.2873], ["O", 0.024, 0.4465, 0.764], ["Si", 0.0716, 0.5868, 0.6294], ["O", 0.4325, 0.3638, 0.699], ["O", 0.3222, 0.3061, 0.4301], ["Si", 0.2946, 0.2466, 0.2769], ["O", 0.1638, 0.6432, 0.2195], ["O", 0.2169, 0.0784, 0.2794], ["Si", 0.1712, 0.1793, 0.4492], ["O", 0.3432, 0.5588, 0.9094], ["Si", 0.4449, 0.4676, 0.4318], ["O", 0.2745, 0.0871, 0.8952], ["Si", 0.8799, 0.022, 0.7004], ["O", 0.1496, 0.0204, 0.5944], ["O", 0.7309, 0.4915, 0.2545], ["O", 0.0421, 0.6453, 0.5807], ["O", 0.5238, 0.8733, 0.4558], ["O", 0.9186, 0.4959, 0.6614], ["O", 0.7098, 0.9232, 0.6949], ["O", 0.5828, 0.4243, 0.779], ["O", 0.2296, 0.5206, 0.8248], ["O", 0.5655, 0.5922, 0.2297], ["O", 0.4661, 0.5454, 0.4823], ["O", 0.8152, 0.6604, 0.7019], ["Si", 0.2456, 0.9824, 0.8472], ["O", 0.1778, 0.7134, 0.6628], ["Si", 0.8041, 0.4412, 0.295], ["Si", 0.0137, 0.94, 0.6267], ["O", 0.7616, 0.8731, 0.2116], ["O", 0.3401, 0.5795, 0.2945], ["Si", 0.3627, 0.8018, 0.4295], ["O", 0.5936, 0.4789, 0.4143], ["O", 0.2489, 0.6429, 0.4475], ["O", 0.487, 0.552, 0.8351], ["O", 0.2689, 0.3183, 0.3252], ["O", 0.7503, 0.6849, 0.806], ["O", 0.0459, 0.1727, 0.4152], ["O", 0.4489, 0.8541, 0.6755], ["Si", 0.2978, 0.7843, 0.7032], ["O", 0.152, 0.2094, 0.5045], ["Si", 0.3322, 0.4866, 0.8574], ["Si", 0.395, 0.4867, 0.7099], ["Si", 0.1803, 0.1504, 0.8687], ["O", 0.2181, 0.3018, 0.6089], ["O", 0.9197, 0.9314, 0.7367], ["Si", 0.1948, 0.5142, 0.7681], ["Si", 0.2327, 0.9649, 0.4786], ["O", 0.0165, 0.7671, 0.7652], ["O", 0.7377, 0.5489, 0.6143], ["Si", 0.2269, 0.4144, 0.2896], ["Si", 0.905, 0.245, 0.3005], ["Si", 0.6658, 0.9441, 0.4255], ["O", 0.8368, 0.6651, 0.3705], ["Si", 0.9538, 0.8089, 0.7211], ["O", 0.3148, 0.9129, 0.4422], ["O", 0.6486, 0.8223, 0.2862], ["Si", 0.0048, 0.6705, 0.5262], ["O", 0.676, 0.8574, 0.3828], ["Si", 0.4288, 0.0222, 0.7645], ["O", 0.9033, 0.5168, 0.8365], ["H", 0.2639, 0.6777, 0.2212], ["H", 0.1126, 0.7641, 0.2317], ["H", 0.4981, 0.8423, 0.184], ["H", 0.1359, 0.5997, 0.1881], ["H", 0.9785, 0.8231, 0.9141], ["H", 0.9801, 0.2977, 0.8674], ["H", 0.9647, 0.0012, 0.8924], ["H", 0.4374, 0.62, 0.9208]]}, "structure_after_r2scan": {"lattice_angstrom": [[10.97, 0.0, 0.0], [-5.485, 9.5, 0.0], [0.0, 0.0, 27.708]], "sites_fractional": [["W", 0.2234, 0.6968, 0.0612], ["S", 0.8913, 0.3639, 0.0042], ["S", 0.89, 0.3642, 0.1178], ["W", 0.3911, 0.0319, 0.061], ["S", 0.0579, 0.6974, 0.004], ["S", 0.0564, 0.6972, 0.1173], ["W", 0.2244, 0.1977, 0.061], ["S", 0.8922, 0.8652, 0.004], ["S", 0.8929, 0.8646, 0.117], ["W", 0.3904, 0.5302, 0.061], ["S", 0.0581, 0.1983, 0.0043], ["S", 0.0572, 0.1966, 0.1179], ["W", 0.5585, 0.8648, 0.0608], ["S", 0.2223, 0.5299, 0.0052], ["S", 0.2241, 0.53, 0.118], ["W", 0.5575, 0.3645, 0.0607], ["S", 0.2249, 0.0315, 0.0044], ["S", 0.2244, 0.0312, 0.1178], ["W", 0.7259, 0.6979, 0.0605], ["S", 0.3903, 0.3643, 0.0041], ["S", 0.3912, 0.3641, 0.1177], ["W", 0.8913, 0.031, 0.0608], ["S", 0.5577, 0.6974, 0.0043], ["S", 0.5595, 0.6974, 0.1168], ["W", 0.7241, 0.1978, 0.0608], ["S", 0.3906, 0.864, 0.0045], ["S", 0.3909, 0.8648, 0.1172], ["W", 0.8907, 0.5305, 0.0606], ["S", 0.5573, 0.1976, 0.004], ["S", 0.5579, 0.1985, 0.1175], ["W", 0.0586, 0.8647, 0.0607], ["S", 0.7245, 0.5307, 0.0038], ["S", 0.7246, 0.5311, 0.1173], ["W", 0.0568, 0.3636, 0.0614], ["S", 0.7246, 0.0312, 0.0041], ["S", 0.7249, 0.0319, 0.1174], ["Si", 0.8963, 0.3864, 0.8127], ["O", 0.6089, 0.6424, 0.5578], ["O", 0.6745, 0.3805, 0.6964], ["O", 0.3757, 0.7846, 0.3703], ["O", 0.0322, 0.8539, 0.6697], ["Si", 0.7767, 0.5274, 0.6677], ["O", 0.6856, 0.3829, 0.3424], ["O", 0.8395, 0.0812, 0.2715], ["Si", 0.2487, 0.4514, 0.6126], ["O", 0.3352, 0.5384, 0.5646], ["Si", 0.5317, 0.3284, 0.7312], ["Si", 0.0593, 0.5386, 0.4406], ["Si", 0.968, 0.6663, 0.3533], ["O", 0.3084, 0.0731, 0.5127], ["Hf", 0.4695, 0.6884, 0.3422], ["Si", 0.7545, 0.6552, 0.5743], ["O", 0.383, 0.0117, 0.8229], ["O", 0.0454, 0.3492, 0.2986], ["Si", 0.5898, 0.9708, 0.7019], ["O", 0.0762, 0.8199, 0.2346], ["O", 0.3552, 0.5275, 0.6582], ["Si", 0.4573, 0.5155, 0.5397], ["O", 0.577, 0.5386, 0.3202], ["Si", 0.07, 0.899, 0.282], ["O", 0.7926, 0.2885, 0.2765], ["O", 0.6659, 0.1318, 0.6815], ["O", 0.8448, 0.1889, 0.3566], ["O", 0.4677, 0.1679, 0.7433], ["O", 0.1679, 0.0613, 0.811], ["O", 0.9281, 0.3076, 0.8551], ["O", 0.9896, 0.5401, 0.4912], ["Si", 0.9129, 0.2089, 0.41], ["Si", 0.6621, 0.507, 0.3647], ["O", 0.0722, 0.8225, 0.3323], ["Si", 0.5871, 0.5755, 0.7885], ["O", 0.0027, 0.1031, 0.874], ["O", 0.2872, 0.9064, 0.7339], ["O", 0.4475, 0.7499, 0.2132], ["O", 0.9837, 0.3716, 0.4266], ["Hf", 0.2449, 0.1847, 0.5561], ["Hf", 0.8285, 0.2919, 0.7112], ["O", 0.1112, 0.4711, 0.621], ["O", 0.4069, 0.552, 0.3919], ["Hf", 0.9257, 0.7101, 0.8291], ["O", 0.7654, 0.2879, 0.7766], ["O", 0.942, 0.0289, 0.648], ["O", 0.8605, 0.8074, 0.5956], ["O", 0.9378, 0.5538, 0.3099], ["O", 0.9168, 0.1764, 0.7175], ["O", 0.5129, 0.6002, 0.7403], ["O", 0.264, 0.6602, 0.7394], ["O", 0.7688, 0.0851, 0.4393], ["O", 0.0918, 0.8104, 0.5036], ["Si", 0.5672, 0.4707, 0.2651], ["O", 0.2155, 0.3098, 0.2415], ["O", 0.2505, 0.3167, 0.8574], ["O", 0.1294, 0.8158, 0.853], ["O", 0.8284, 0.6278, 0.5279], ["O", 0.1383, 0.0136, 0.4397], ["O", 0.4454, 0.3063, 0.2636], ["O", 0.8913, 0.8158, 0.8836], ["Si", 0.7959, 0.92, 0.2641], ["O", 0.2394, 0.4138, 0.7418], ["O", 0.0309, 0.6246, 0.3985], ["Si", 0.5817, 0.7353, 0.2262], ["O", 0.4347, 0.3626, 0.551], ["O", 0.545, 0.9791, 0.758], ["O", 0.919, 0.8963, 0.283], ["O", 0.0186, 0.4427, 0.7671], ["Si", 0.064, 0.5856, 0.6297], ["O", 0.4228, 0.3543, 0.6996], ["O", 0.3031, 0.2946, 0.4295], ["Si", 0.278, 0.2304, 0.2765], ["O", 0.1422, 0.6176, 0.2267], ["O", 0.1984, 0.0623, 0.2792], ["Si", 0.1515, 0.1665, 0.4472], ["O", 0.3433, 0.5417, 0.911], ["Si", 0.4282, 0.4549, 0.431], ["O", 0.241, 0.0792, 0.8919], ["Si", 0.8734, 0.0184, 0.7005], ["O", 0.1293, 0.0069, 0.5917], ["O", 0.7142, 0.4755, 0.254], ["O", 0.0302, 0.6395, 0.5805], ["O", 0.5037, 0.8604, 0.4532], ["O", 0.9141, 0.4975, 0.6631], ["O", 0.7029, 0.92, 0.6977], ["O", 0.5768, 0.4229, 0.7789], ["O", 0.2382, 0.5359, 0.8241], ["O", 0.5476, 0.5742, 0.2281], ["O", 0.452, 0.534, 0.4815], ["O", 0.8008, 0.6565, 0.7004], ["Si", 0.2321, 0.9789, 0.8449], ["O", 0.1754, 0.7168, 0.6603], ["Si", 0.7864, 0.424, 0.2944], ["Si", 0.9958, 0.9277, 0.6253], ["O", 0.7398, 0.8574, 0.2093], ["O", 0.3179, 0.5612, 0.2948], ["Si", 0.3425, 0.7871, 0.4273], ["O", 0.574, 0.4604, 0.4133], ["O", 0.231, 0.6279, 0.4459], ["O", 0.4853, 0.5532, 0.834], ["O", 0.2558, 0.3031, 0.3253], ["O", 0.7446, 0.6887, 0.8005], ["O", 0.0283, 0.1617, 0.4126], ["O", 0.4443, 0.8563, 0.6759], ["Si", 0.2912, 0.7845, 0.7023], ["O", 0.1294, 0.1939, 0.5027], ["Si", 0.3299, 0.486, 0.856], ["Si", 0.3833, 0.4768, 0.7094], ["Si", 0.1634, 0.1485, 0.859], ["O", 0.197, 0.2891, 0.6066], ["O", 0.9173, 0.9296, 0.7362], ["Si", 0.1907, 0.5144, 0.7684], ["Si", 0.2117, 0.9511, 0.4763], ["O", 0.0069, 0.7559, 0.7624], ["O", 0.7241, 0.5339, 0.6147], ["Si", 0.2076, 0.3954, 0.2903], ["Si", 0.8839, 0.2257, 0.3005], ["Si", 0.6474, 0.932, 0.4241], ["O", 0.8157, 0.6475, 0.3696], ["Si", 0.943, 0.8021, 0.7198], ["O", 0.2926, 0.8967, 0.4403], ["O", 0.6297, 0.8012, 0.2843], ["Si", 0.9883, 0.6585, 0.5259], ["O", 0.657, 0.8475, 0.3805], ["Si", 0.4209, 0.0169, 0.7665], ["O", 0.8857, 0.5145, 0.8355], ["H", 0.2369, 0.6428, 0.2366], ["H", 0.1016, 0.7453, 0.234], ["H", 0.4414, 0.8012, 0.1855], ["H", 0.1389, 0.5966, 0.1927], ["H", 0.9577, 0.8392, 0.9097], ["H", 0.9406, 0.2258, 0.8546], ["H", 0.9417, 0.9995, 0.8754], ["H", 0.407, 0.641, 0.9151]]}, "definitions": "The barrier for holes is the channel's valence edge less the insulator's, and that for electrons is the insulator's conduction edge less the channel's. By our own rule, the glass's valence edge passes over one filled level for every 20 anions, which in oxides usually puts it 0.2 to 0.7 eV under the highest, and with nitrogen can put it further. Its conduction edge passes over up to as many empty levels that are spread over fewer than ten atoms.", "run_times": ["r²SCAN and HSE06 on the channel in our DFT code, 2 runs (3 to 12 atoms): 22 to 28 s each on 16 vCPUs (AMD EPYC, Intel Xeon).", "melt, quench and vibrations of the glass with PET-MAD, 6 runs (114 atoms): 2,569 to 2,647 s each on 4 vCPUs (AMD EPYC).", "r²SCAN relaxation of the glass in our DFT code, 6 runs (114 atoms): 123 to 323 s each on 16 vCPUs (AMD EPYC, Intel Xeon).", "levels of the glass in our DFT code, once with HSE06 and twice with dielectric-dependent PBE0, 6 runs (114 atoms): 223 to 369 s each on 16 vCPUs (AMD EPYC, Intel Xeon).", "melt and quench of the film with PET-MAD, 16 runs (135 atoms): 1,842 to 2,416 s each on 4 vCPUs (AMD EPYC).", "relaxation of the sheet on the film with PET-MAD and D3, 16 runs (171 atoms): 439 to 982 s each on 4 vCPUs (AMD EPYC).", "r²SCAN+rVV10 relaxation of the stack in our DFT code, 16 runs (171 atoms): 60 to 138 s each on 16 vCPUs (AMD EPYC, Intel Xeon)."]}